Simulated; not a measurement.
{"formula": "LiNiPO4", "space_group": "Pnma", "property": "the optical frequencies, with the atoms that move in each", "method": {"name": "lattice dynamics at Γ, starting from the crystal as relaxed in optB86b-vdW", "program": "VASP 6.6.1", "run_in": "optB86b-vdW", "as_run": ["VASP calculated the vibrations at Γ from displacements in optB86b-vdW, for the relaxed crystal, in its magnetic order."], "in_general": "The harmonic frequencies at the zone centre of the primitive cell are calculated in the ground state's own method and magnetic order, for a metal or an insulator. They leave out the longitudinal shift, anharmonicity and the rest of the zone, so they can't show that a crystal is stable. Against 15 or more crystals' measurements, r²SCAN's and HSE06's highest frequency was typically 2 or 3% off, more if soft. Our DFT code gives the force constants, or VASP the forces on displaced atoms, from which our own scripts take them. The scripts impose the crystal's symmetry and the acoustic sum rule, and find the modes."}, "notes": ["VASP calculated the vibrations at Γ from displacements in optB86b-vdW, for the relaxed crystal, in its magnetic order."], "values": {"lowest_optical_vibration_at_Γ_in_cm⁻¹": 112, "highest_vibration_at_Γ_without_the_longitudinal_shift_in_cm⁻¹": 1076}, "structure": {"cell": {"a": 10.002, "b": 5.852, "c": 4.685}, "sites": [["Li", "4a", 0, 0, 0], ["Ni", "4c", 0.2261, 0.25, 0.4865], ["P", "4c", 0.4063, 0.25, 0.92], ["O", "4c", 0.0505, 0.25, 0.7045], ["O", "4c", 0.4034, 0.25, 0.2472], ["O", "8d", 0.1664, 0.54, 0.2766]], "relaxed_in": "optB86b-vdW", "starting_structure": "a measured one from the Crystallography Open Database"}, "notes_on_the_results": {"notes": ["Optical vibrations at Γ in cm⁻¹, each with the element that has the largest share of its kinetic energy: 112 (54% Ni), 118 (61% Ni), 125 (45% O), 156 (54% O), 164 (70% Ni), 169 (61% Ni), 179 (45% O), 181 (46% O), 183 (88% O), 190 (81% Ni), 190 (55% Li), 194 (74% Ni), 196 (86% O), 197 (92% Ni), 214 (45% Li), 216 (44% O), 229 (39% Li), 234 (45% O), 244 (57% O), 248 (69% O), 250 (63% O), 253 (83% O), 255 (33% Ni), 258 (56% O), 263 (98% Li), 266 (52% Li), 267 (89% Li), 279 (41% O), 291 (46% Li), 295 (53% Ni), 299 (41% Ni), 300 (91% O), 302 (47% Li), 312 (95% O), 314 (90% O), 319 (81% O), 322 (69% O), 339 (88% O), 345 (91% O), 353 (70% Li), 366 (60% Li), 401 (97% O), 420 (95% O), 429 (98% O), 435 (88% O), 444 (95% O), 448 (98% O), 449 (78% Li), 451 (74% Li), 476 (97% O), 490 (66% O), 495 (56% O), 506 (75% Li), 507 (61% O), 510 (58% O), 533 (57% O), 536 (79% O), 539 (73% O), 548 (82% O), 549 (82% O), 552 (78% O), 599 (77% O), 600 (64% O), 610 (79% O), 611 (66% O), 878 (97% O), 880 (98% O), 883 (98% O), 883 (97% O), 893 (60% O), 900 (58% O), 903 (58% O), 911 (57% O), 958 (60% O), 963 (59% O), 968 (61% O), 1028 (57% O), 1031 (58% O), 1045 (58% O), 1052 (55% O), 1076 (56% O). In a polar crystal these are the transverse frequencies.", "Each element's frequency in cm⁻¹, if one of its atoms moved in every primitive cell, all in step, with the other atoms held, as a root mean square over sites and directions: Li 365, Ni 225, P 696 and O 567. The root mean square of all the frequencies at Γ, with the three acoustic ones as zero, is 528 cm⁻¹."]}, "run_times": {"this_calculation": ["VASP, optB86b-vdW forces in one displaced cell for Γ phonons, 28 runs (28 atoms, 80 k-points, spin-polarised): 9.2 to 19 min each on 16 vCPUs, summing to 6.8 h."]}}